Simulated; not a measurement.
{"formula": "CsAuPaTe3", "space_group": "Cmcm", "property": "band gap", "method": {"name": "HSE06, without phonons or spin–orbit coupling", "program": "dft", "known_error": "We have no test on such magnets, and in our tests on four magnetic dioxides of actinides HSE06 missed the measured gap by 0.3 eV on average."}, "notes": ["Whether the gap is direct is judged in the zone of the magnetic cell, which is twice as large as the crystal's primitive cell and folds its bands.", "Spin–orbit coupling, which is left out, splits a partly filled f shell, and may change this gap markedly.", "The remaining notes are on the crystal's structure and ground state.", "Few compounds of Pa have been made, so a missing competing phase is likelier than usual.", "A partly filled 5f shell has several states in r²SCAN, and a calculation can end in one that is up to 0.1 eV per atom above the lowest, with another gap and another ranking of the magnetic orders.", "r²SCAN+rVV10 can choose the wrong magnetic order, or give one to a crystal that really has none."], "caution": "The crystal's structure or ground state is in some doubt; see the notes after the results.", "values": {"band_gap_eV": 1.69, "gap_type": "indirect, but nearly direct", "least_direct_gap_eV": 1.7, "band_gap_with_spin_orbit_eV": null}, "structure": {"cell": {"a": 4.446, "b": 16.678, "c": 11.502}, "sites": [["Cs", "4c", 0, 0.2503, 0.25], ["Au", "4c", 0, 0.5375, 0.25], ["Pa", "4a", 0, 0, 0], ["Te", "4c", 0, 0.9345, 0.25], ["Te", "8f", 0, 0.3736, 0.5483]], "relaxed_in": "r²SCAN+rVV10", "starting_structure": "a guess, made by putting other elements into another crystal's structure, and relaxing or resizing it with learned potentials"}, "ground_state": {"method": "r²SCAN+rVV10", "program": "dft", "energy_above_hull_meV_per_atom": 0, "band_gap_eV": 0.78, "band_gap_with_spin_orbit_eV": 0.62, "magnetic_order": "antiferromagnetic"}, "notes_on_the_results": {"notes": ["HSE06 with spin–orbit coupling isn't set up here for magnets. The change that the coupling makes in r²SCAN+rVV10 would leave a gap of 1.52 eV, but what it does to this partly filled shell there needn't hold in HSE06.", "The remaining notes are on the crystal's structure and ground state.", "The ground state's moments on protactinium are the spins alone, without the orbital moments that spin–orbit coupling brings. The real moments on protactinium, and their order, may be quite different, or they may vanish.", "The ground state's band edges weren't searched for again with spin–orbit coupling, so its gap with that may be too wide."]}, "run_times": {"this_property": ["HSE06 single point with band energies, with its SCF unconverged (24 atoms, 8 k-points, bands at 7 k-points, spin-polarised): 8.0 min on 32 vCPUs (Intel Xeon).", "HSE06 single point with band energies, 2 runs (24 atoms, 8 k-points, bands at 7 k-points, spin-polarised): 17 to 80 min each on 32 vCPUs (Intel Xeon).", "PBEsol+U single point, 2 runs (24 atoms, 4 k-points, spin-polarised): 46 s to 16 min each on 4 vCPUs (Intel Xeon).", "PBEsol+U search for the lowest filling of the orbitals (24 atoms, 4 k-points, spin-polarised, light settings): 24 min on 4 vCPUs (Intel Xeon).", "Together these used 59 vCPU-hours."]}}